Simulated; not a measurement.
{"formula": "TiRuRhIr", "space_group": "Pmmm", "property": "Mössbauer parameters", "of": {"nucleus": "193Ir"}, "method": {"name": "r²SCAN", "program": "dft", "known_error": "These runs use's own PAW data, which differ from the ground state's."}, "notes": ["Spin–orbit coupling is left out, which can move the gradients at and beside Ir. In our tests it moved some heavy elements' by next to nothing, and Bi's in Bi₂Se₃ by over half.", "Where the asymmetry is near 1, the signs and Vzz's axis say little."], "values": {"sites": {"Ir": {"isomer_shift_mm_per_s": 1.32, "quadrupole_splitting_mm_per_s": -1.1, "Vzz_1e21_V_per_m2": -6.42, "asymmetry": 0.86, "Vzz_axis": "along b"}}}, "structure": {"cell": {"a": 3.811, "b": 3.831, "c": 3.856}, "sites": [["Ti", "1a", 0, 0, 0], ["Ru", "1g", 0, 0.5, 0.5], ["Rh", "1f", 0.5, 0.5, 0], ["Ir", "1d", 0.5, 0, 0.5]], "relaxed_in": "r²SCAN", "starting_structure": "a calculated one from the Alexandria database"}, "ground_state": {"method": "r²SCAN", "program": "dft", "energy_above_hull_meV_per_atom": 65, "magnetic_order": "none"}, "notes_on_the_results": {"notes": ["The parameters are for atoms at rest. Velocities are for the γ ray of 73 keV. The splitting has the sign of eQVzz, for the ground level's tabulated quadrupole moment Q of +751 mb (Stone, IAEA, INDC(NDS)-0833, 2021).", "By Löwdin's projections in the DFT code, Ir's d orbitals hold 7.91 electrons, and dxy + dx²−y² − (dxz + dyz)/2 − dz² is +0.08, with z along the axis of Vzz. These counts move charge from anions to cations, so they compare only between sites with like neighbours, and to about 0.03 electron. A positive imbalance makes Vzz more positive, but uneven p orbitals, which aren't counted, often outweigh it.", "The isomer shift is against Ir metal, from the density at the nucleus by a straight line that is fitted to the measured shifts of 7 sites. So few sites make the known error itself unsure, and five of them are complex ions, which we calculated in salts of our own choice."]}, "run_times": {"this_property": ["r²SCAN single point with electric field gradients (4 atoms, 17,640 k-points): 2.7 min on 4 vCPUs (Intel Xeon).", "r²SCAN single point with electric field gradients on a coarser k-mesh as a check (4 atoms, 6,750 k-points): 1.9 min on 4 vCPUs (Intel Xeon).", "r²SCAN single point (4 atoms, 3,718 k-points): 33 s on 4 vCPUs (AMD EPYC).", "Together these used 21 vCPU-minutes."]}}